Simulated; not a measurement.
{"formula": "CaNiAl4", "space_group": "Cmcm", "property": "relaxed structure and formation energy", "method": {"name": "r²SCAN", "program": "dft", "known_error": "On alloys and other crystals with few anions or none in our tests, it missed measured formation enthalpies by 0.05 eV per atom and volumes by 1.5% on average. Its competing phases and elements may have used any of our builds. Put on one zero, their energies agreed within 0.13 meV per atom in nine of ten, but about one magnetic run in fifty ended in another state."}, "notes": ["A learned potential took the relaxation's first steps, and DFT finished it. No distortion of lower symmetry was looked for, except any that an order of spins or orbitals brings, so the crystal may be unstable against one.", "The hull is built from a list of measured and predicted phases of these elements, in the same method. Most of those were relaxed by a learned potential and then loosely by DFT, which in a few left the potential's cell as it was.", "In our tests the cohesive energies of 22 transition metals missed by 0.4 eV per atom on average, and a compound carries its elements' errors in proportion.", "The states at the Fermi level are averaged over about 0.1 eV.", "A label such as Al1 counts that element's sites, in the structure's order.", "The formation energy is relative to fcc Ca, ferromagnetic fcc Ni and fcc Al."], "values": {"formation_energy_eV_per_atom": -0.428, "energy_above_hull_meV_per_atom": 25, "cohesive_energy_eV_per_atom": 3.95, "band_gap_eV": 0.0, "states_at_fermi_level_per_eV_per_atom": 0.3, "unenhanced_sommerfeld_coefficient_mJ_per_K2_per_mol_of_atoms": 0.7, "density_g_per_cm3": 3.28, "volume_Å3_per_atom": 17.43, "magnetic_order": "none", "dimensions_of_bonding": 3, "is_polar": false, "nearest_neighbours_Å": {"Ni–Al": 2.3, "Al–Al": 2.6, "Ca–Al": 3.06}, "neighbours": {"Ca": "13 Al at 3.06 to 3.38 Å and 2 Ni at 3.14 Å", "Ni": "7 Al (1 at 2.30, 2 at 2.40 and 4 at 2.47 Å) and 2 Ca at 3.14 Å", "Al1": "8 Al (4 at 2.88, 2 at 2.98 and 2 at 3.31 Å) and 4 Ca at 3.22 Å [cuboctahedron]", "Al2": "1 Ni at 2.30 Å, 8 Al (4 at 2.88 and 4 at 2.98 Å) and 3 Ca (1 at 3.08 and 2 at 3.38 Å) [distorted cuboctahedron]", "Al3": "3 Ni (1 at 2.40 and 2 at 2.47 Å), 6 Al (1 at 2.60, 2 at 2.84 and 3 at 2.98 Å) and 3 Ca (2 at 3.06 and 1 at 3.22 Å)"}, "shortest_distances_of_other_pairs_Å": {"Ni–Ni": 3.96}, "lowest_mixture_of_other_formulas": [{"formula": "CaAl2", "space_group": "Fd-3m", "share_of_atoms": 0.417, "formation_energy_eV_per_atom": -0.363, "structure_is_from": "the Materials Project"}, {"formula": "CaNi2Al8", "space_group": "Pbam", "share_of_atoms": 0.306, "formation_energy_eV_per_atom": -0.405, "structure_is_from": "the Materials Project"}, {"formula": "Ni2Al3", "space_group": "P-3m1", "share_of_atoms": 0.278, "formation_energy_eV_per_atom": -0.64, "structure_is_from": "the Materials Project"}], "energy_above_that_mixture_meV_per_atom": 25}, "structure": {"cell": {"a": 4.058, "b": 15.555, "c": 6.628}, "sites": [["Ca", "4c", 0, 0.3793, 0.25], ["Ni", "4c", 0, 0.7256, 0.25], ["Al", "4a", 0, 0, 0], ["Al", "4c", 0, 0.5775, 0.25], ["Al", "8f", 0, 0.1902, 0.054]], "relaxed_in": "r²SCAN", "before_relaxation": {"source": "a calculated one from the Open Quantum Materials Database", "space_group": "Cmcm", "cell": {"a": 4.077, "b": 15.576, "c": 6.663}, "sites": [["Ca", "4c", 0, 0.3794, 0.25], ["Ni", "4c", 0, 0.7255, 0.25], ["Al", "4a", 0, 0, 0], ["Al", "4c", 0, 0.576, 0.25], ["Al", "8f", 0, 0.1893, 0.0536]]}}, "notes_on_the_results": {"notes": ["Another structure of this formula, one from Alexandria in space group Pmma, lies 21 meV per atom below the crystal. That structure has a formation energy of −0.449 eV per atom and 17.4 Å³ per atom, and is listed with 12 atoms in its primitive cell. On its own mesh of k-points, that structure's gap is zero in r²SCAN.", "No lower state came from starting with parallel or opposed spins."]}, "run_times": {"relaxation_and_ground_state": ["The learned potential PET-OMat, first guess at the structure, which DFT may not use (12 atoms): 10 s on 4 vCPUs (AMD EPYC).", "r²SCAN single point, 8 runs (12 atoms): from 15 s (162 k-points, light settings) to 28 s (162 k-points, spin-polarised, light settings) on 4 vCPUs (Intel Xeon), summing to 2.9 min.", "r²SCAN single point, 5 runs: from 4 s (12 atoms, 480 k-points) to 23 s (24 atoms, 96 k-points, spin-polarised, light settings) on 16 vCPUs, summing to 87 s.", "r²SCAN relaxation (12 atoms, 200 k-points, 5 steps): 5 s on 16 vCPUs (AMD EPYC).", "r²SCAN single point with band energies (12 atoms, 240 k-points, bands at 217 k-points): 5 s on 16 vCPUs (AMD EPYC).", "Together these used 38 vCPU-minutes."]}}